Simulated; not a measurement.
{"step": "ZnCl* + H* → Zn* + HCl*", "face": "Ru(0001)", "about": "Part of a network of reactions for the thermal atomic layer deposition of Ru on itself. The slab was cut from the crystal at rev-vdW-DF2's lattice (a = 2.711, c = 4.276 Å), and is 6.4 Å thick, with its lowest 50% of atoms held. In rev-vdW-DF2's tests of this slab with Cl, CO and an adatom, a finer k-mesh than the energies' moved an energy of adsorption by up to 0.01 eV (0.5%), a wider cell (where the site was the same) by 0.01 eV (0.6%), and more held layers by 0.07 eV (3.3%), where the percentages are of those energies' mean size.", "method": "Plane-wave PAW DFT in our DFT code. rev-vdW-DF2 made the structures and vibrations, from starts that learned potentials proposed, and r²SCAN+rVV10, optB88-vdW and RPBE are single points on those structures. optB88-vdW is close kin to rev-vdW-DF2, so their agreement shows little, and RPBE has no dispersion, so it binds large fragments too weakly. A star marks what is adsorbed. Each fragment is alone in its cell on a clean face, where a film that grows is crowded and rough. Energies are electronic, with no zero-point energy unless they say so. The slab is Ru64, with its lowest 32 atoms held, in a cell of 1.02 nm² by 25 Å, with a dipole correction. Its k-mesh is 2×2 shifted for structures and 3×3 shifted for energies, which are extrapolated from a Gaussian smearing of 0.2 eV. Each energy had a search for lower electronic states. rev-vdW-DF2's also tested for a magnet, and the other methods have spin only where it found one. Wavenumbers are with the slab held still, so by the reduced mass the stretch of a bond to one of its atoms is too low, by up to about half where that atom is much the lighter. Reactants and products are each at their lowest found, and apart, from runs that aren't among those timed here. Atoms count as bonded within 1.22 times the sum of their covalent radii plus 0.1 Å, and hollows of different stacking aren't told apart.", "search": "The learned potential PET-MAD began 36 scans and 80 guesses with the bonds half made, and refined the lowest, which it also tried at 24 other places. Another learned potential climbed from 32 copies of the lowest tops. DFT tried 2 of the lowest paths, and a lower one may exist. Moves between sites and conformers are taken to be faster than the step. One calculator jumped between all these structures, which is the likely cause of any warning on its trajectory's energy.", "known_errors": ["Against 15 barriers of small molecules on Ru, Rh, Ir and NiAl, derived from measurements (three are those of functionals that match molecular beams, one of them RPBE), the mean absolute error was 0.41 eV (46% of the mean size) in rev-vdW-DF2, 0.50 (55%) in r²SCAN+rVV10, 0.35 (39%) in optB88-vdW and 0.16 (18%) in RPBE. On average rev-vdW-DF2 put the 7 from the gas 0.56 eV (77%) too low, the 5 splittings on the surface 0.29 eV (31%) too low and the 3 recombinations 0.28 eV (22%) too high. In rev-vdW-DF2, 29 differences between them of over 0.2 eV (0.87 on average) were 58% off, and 86% had the right sign. So rev-vdW-DF2 missed our pass mark (0.2 eV and 25%, with differences under 50% off and 85% right in sign). RPBE met it. Trends between faces are barely tested. No measured case had a halogen, a precursor or a large ligand, or was on Mo or a silicide.", "In all 26 whole reactions that were checked against tabulated enthalpies (of metal halides, carbonyls and RuO₄), all four methods put the way from the gaseous precursor to the film too far uphill, by a mean 1.6 to 1.9 eV a molecule (47% to 57% of the mean size). Their spread doesn't show this error, and how it's shared among the steps is unknown.", "A random 162 steps were searched again on PET-MAD alone, about three times as hard and from another seed. In rev-vdW-DF2 its top was over 0.1 eV lower (about 14% of a typical barrier) in 24, and that much higher in 11. Only 10 of the lower ones were converged saddles that lead to the products, and those were at most 0.5 eV lower.", "As a test of the program alone, VASP made r²SCAN+rVV10 single points on the same structures for 1099 steps of smaller fragments without spin. Its barriers differed from our DFT code's by a mean 0.004 eV (0.6% of their mean size), and by at most 0.03."], "outcome": "The top is a saddle that was converged on DFT's forces, with a negative curvature along its mode. DFT relaxations from its two sides gave the structures before and after it. Those could stop at 0.05 eV/Å, so either may be a shelf and no true minimum.", "top_above_the_reactants_eV": {"rev-vdW-DF2": 1.47, "r²SCAN+rVV10": 1.74, "optB88-vdW": 1.44, "RPBE": 1.54, "range": "0.30 eV, 19% of their mean size (0.30 eV without RPBE)"}, "reaction_energy_eV": {"rev-vdW-DF2": 1.37, "r²SCAN+rVV10": 1.58, "optB88-vdW": 1.37, "RPBE": 1.66, "range": "0.29 eV, 19% of their mean size (0.21 eV without RPBE)", "signs": "agree"}, "rates": {"about": "By transition-state theory, at kT/h over the highest in free energy of the top and the two sides, with no tunnelling, diffusion or count of equivalent paths. Where two fragments meet, a constant is per site, and is to be multiplied by both coverages. The adsorbate's atoms vibrate harmonically on a rigid slab, with imaginary modes and those under 50 cm⁻¹ raised to that, which understates the entropy of what is loosely bound.", "°C": [200, 300, 400], "forward": {"rev-vdW-DF2_zero_point_change_to_the_top_eV": -0.02, "rev-vdW-DF2_prefactor_over_the_top_at_300_°C_per_s": "1.5e+13", "log10_rate_constant_per_s": {"rev-vdW-DF2": [-2.4, 0.4, 2.4], "r²SCAN+rVV10": [-5.3, -2.0, 0.4], "optB88-vdW": [-2.1, 0.7, 2.6], "RPBE": [-4.2, -1.0, 1.4], "range": [3.2, 2.7, 2.2], "range_without_RPBE": [3.2, 2.7, 2.2]}}, "backward": {"rev-vdW-DF2_zero_point_change_to_the_top_eV": -0.03, "rev-vdW-DF2_prefactor_over_the_top_at_300_°C_per_s": "2.9e+12", "log10_rate_constant_per_s": {"rev-vdW-DF2": [11.7, 11.8, 11.9], "r²SCAN+rVV10": [11.1, 11.3, 11.5], "optB88-vdW": [12.0, 12.1, 12.2], "RPBE": [13.0, 13.1, 13.1], "range": [1.9, 1.8, 1.6], "range_without_RPBE": [0.9, 0.8, 0.7]}}}, "in_rev-vdW-DF2": {"apart": {"ZnCl*": "Zn to 3 Ru", "H*": "H to 3 Ru", "Zn*": "Zn to 3 Ru", "HCl*": "Cl to 1 Ru"}, "along_the_path": {"before": {"eV_against_the_top_on_the_structures_mesh": -1.46, "parting_Zn1–Cl2_Å": 2.12, "forming_Cl2–H3_Å": 4.39, "bonded": "Zn to 3 Ru; H to 3 Ru"}, "top": {"eV_against_the_top_on_the_structures_mesh": 0.0, "parting_Zn1–Cl2_Å": 4.25, "forming_Cl2–H3_Å": 1.33, "bonded": "Zn to 3 Ru"}, "after": {"eV_against_the_top_on_the_structures_mesh": 0.0, "parting_Zn1–Cl2_Å": 4.6, "forming_Cl2–H3_Å": 1.34, "bonded": "Zn to 3 Ru"}}, "at_the_top": {"bonds_to_the_slab_Å": {"Zn1–Ru(s)": [2.58, 2.59, 2.59]}, "own_bonds_Å": {"Cl2–H3": 1.33}, "bader_charge_e": 0.13, "bader_charges_e": {"Zn1": 0.25, "Cl2": -0.35, "H3": 0.23}, "work_function_eV": {"clean": 5.3, "with_it": 5.24}, "d_band_centre_of_the_bonded_atoms_when_clean_eV": -1.46, "largest_move_of_a_slab_atom_Å": 0.05, "wavenumbers_cm-1": "27i 7 54 70 72 149 165 298 2270", "structure_Å": "Zn1 0.00 0.00 2.04; Cl2 -3.42 -2.04 3.52; H3 -3.60 -2.09 2.20; Ru(s) -1.38 -0.80 0.00; Ru(s) 0.01 1.62 0.01; Ru(s) 1.41 -0.80 0.01"}}, "notes": ["In RPBE the top lies below the reactants or the products, so the barrier is only the rise to the higher of those."], "run_times": ["a search for a fragment's poses with the learned potential PET-MAD (66 atoms): 200 s on 16 vCPUs (Intel Xeon).", "a search for a step's saddles with the learned potential PET-MAD (67 atoms): 3,365 s on 16 vCPUs (AMD EPYC).", "rev-vdW-DF2 search for a saddle and its ends in our DFT code, with the learned potential PET-MAD choosing the steps (67 atoms): 1,073 s on 16 vCPUs (AMD EPYC).", "rev-vdW-DF2 relaxation of a slab in our DFT code (64 atoms): 29 s on 16 vCPUs (AMD EPYC).", "rev-vdW-DF2 single point on a slab in our DFT code, with a search for lower electronic states, 3 runs (64 to 67 atoms): 18 to 319 s each on 16 vCPUs (AMD EPYC).", "r²SCAN+rVV10 single point on a slab in our DFT code, with a search for lower electronic states, 2 runs (64 to 67 atoms): 115 to 157 s each on 16 vCPUs (AMD EPYC).", "optB88-vdW single point on a slab in our DFT code, with a search for lower electronic states, 2 runs (64 to 67 atoms): 35 to 59 s each on 16 vCPUs (AMD EPYC).", "RPBE single point on a slab in our DFT code, with a search for lower electronic states, 2 runs (64 to 67 atoms): 31 to 53 s each on 16 vCPUs (AMD EPYC).", "searches for saddles and their ends with a learned potential, and not DFT (67 atoms): 17 s on one shared H100.", "rev-vdW-DF2 force constants of an adsorbate by finite differences in our DFT code (67 atoms): 362 s on 16 vCPUs (AMD EPYC)."]}